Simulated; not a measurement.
{"film": "amorphous InGaZnO₄ (cooled at 270 K/ps)", "defect": "one added H", "method": "Plane-wave PAW DFT in VASP 6.6.1, with the potentials In_d, Ga_d_GW, Zn, O and H, at 450 eV, in a periodic amorphous cell of about 72 metal atoms, made self-consistent at the one k-point (¼, ¼, ¼). Each run begins with a rough one in PBEsol, which in a charged cell gives a BRMIX warning, as it starts from neutral atoms. Every run is a single point at a structure that r²SCAN relaxed in our DFT code, in a cell that a learned potential had quenched. A defect's structure is a minimum from a search about one site. It needn't be the lowest there, nor its charge the stable one. The cell has one defect for about 100 O, and a uniform background cancels any charge. Its O are matched to the perfect film's by the least movement, which also names any vacant site, and a distance from the defect is from the nearest of that site and its H. r²SCAN and LAK are meta-GGAs, and HSE06 is a screened hybrid. A quadrupole coupling, as NMR sees it, is C_Q = eQV_zz/h, where V_zz is the largest principal value in size of the electric field gradient at the nucleus, with the atoms at rest and no spin. η is that tensor's asymmetry, from 0 to 1, and near 1 the sign of C_Q means little. Q is 2.85783 for ²H, −25.58 for ¹⁷O, 772 for ¹¹⁵In, 107 for ⁷¹Ga and 122 for ⁶⁷Zn, in mb (Pyykkö, Mol. Phys. 116, 1328, 2018), the last good to 8%. The cores are frozen, so their polarisation is left out. The atoms described are any H, any hydroxyl's O, the nearest metal to any H on metal and, where electrons are trapped, the nearby metal or pair of metals whose spheres gain most s electrons in r²SCAN. Beside an H, those must also match the metals that hold the electrons in our DFT code. If that leaves no O or no metal, the most changed one is added, which is that within 4 Å whose 1s level the defect moves most, up or down. In, Ga and Zn count as bonded to O within 2.65, 2.35 and 2.5 Å, and to H within 2.45, 2.2 and 2.25, and H to O within 1.3.", "film's_making": "The film is modelled by 8 cubic, periodic and stoichiometric cells of 168 atoms, with no surface and no hydrogen of their own. A learned potential cooled each from a melt, at 270 K/ps from 1,900 to 700 K, at no pressure. r²SCAN relaxed the cells to zero pressure, though a cube keeps a shear stress of about 1 GPa, and aged them: it put a vacancy (neutral, and +2) or a proton at each O, or a hydride beside each metal atom, relaxed, undid that and relaxed again, and kept any form that was over 0.04 eV lower with no O–O or metal–metal bond. A wider search can still find lower ones. A sputtered or ALD film isn't made so, and its structure may differ.", "known_errors": "Against PySCF's r²SCAN with all electrons in 11 small molecules, the gradients at In, Ga and Zn were on average 10 to 12% too small with the usual potentials, and 2 to 4% with semicore ones, which free the next s and p shells. With either they were about 4% too small at O, and 3% too large at H. In four cells of amorphous InGaZnO₄, semicore potentials raised In's by 10%, Ga's by 9% and Zn's by 4%. No value here is corrected for that. In five defects' cells with the usual potentials, a cutoff of 600 eV or four k-points moved an element's in r²SCAN by under 1% on average. No larger cell was tried, and no second code has repeated a film.", "lab_check": "Against seven measured couplings of Zn, Ga and O in crystalline oxides and hydroxides, r²SCAN's median miss was 20%, which misses our bar of 15%, LAK's 20% and HSE06's 18%. r²SCAN's were 20 to 26% too small at three Ga, 43% at the one Zn, and up to 17% too large at three O. With semicore potentials, which we tried afterwards, its median miss was 18%. We found none at In or H, or in a film.", "series": "Quadrupole couplings: added H atoms in amorphous InGaZnO₄ (cooled at 270 K/ps)", "cell": {"name": "cell 5, site 145", "atoms_with_no_defect": "In24 Ga24 Zn24 O96", "side_Å": 12.91, "film's_density_g/cm³": 5.75}, "charge": "−1", "hydrogen_is": "H on metal", "atoms_within_4_Å_of_the_defect_or_described_below,_by_their_numbers_in_this_cell,_xyz_in_Å": "H 168: 0.00 0.00 0.00; Zn 70: 0.68 -0.46 1.42; In 10: 0.18 -0.61 -1.95; Ga 42: -0.68 2.13 -0.72; O 167: -2.15 1.43 0.17; O 145: 2.27 -0.28 -1.28; O 93: -0.44 1.40 -2.37; O 99: -1.97 -0.95 -1.77; O 127: 2.43 0.75 1.34; Ga 29: 2.46 1.45 -0.63; O 156: 1.08 2.69 -0.43; Ga 35: -2.10 -2.11 -0.38; O 119: -0.97 -2.72 0.95; O 111: -0.38 -0.75 2.94; O 166: 1.83 -2.09 1.43; O 133: 0.44 -2.71 -1.71; Zn 52: 1.75 -3.11 -0.33; Zn 48: -2.71 1.71 1.97; In 1: -3.71 0.57 -0.92; Ga 46: -0.93 -2.49 2.83; In 6: 3.62 -1.09 1.22; O 129: -3.70 -1.43 0.33", "about_this_form": ["This form came from a search for H on metal, which usually isn't the lowest at this charge: in r²SCAN a hydroxyl beside a metal–metal bond is often lower."], "nuclei": [{"nucleus": "²H of atom 168", "is": "an H on metal", "neighbours_(and_how_many_O_each_metal_has)": "Zn at 1.64 Å (3 O), In at 2.06 Å (5 O); nearest O at 2.58 and 2.62 Å", "C_Q_MHz": {"r²SCAN": 0.059, "LAK": 0.06, "HSE06": 0.061}, "η": {"r²SCAN": 0.25, "LAK": 0.24, "HSE06": 0.26}}, {"nucleus": "¹⁷O of atom 145", "is": "the most changed O within 4 Å", "neighbours_(and_how_many_O_each_metal_has)": "Ga at 1.86 Å (5 O), In at 2.16 Å (6 O), In at 2.22 Å (5 O)", "from_the_defect_Å": 2.62, "in_the_perfect_film": "Ga at 1.86 Å (5 O), In at 2.18 Å (5 O), In at 2.26 Å (6 O)", "moved_from_there_Å": 0.26, "in_the_perfect_film_in_r²SCAN": {"C_Q_MHz": 5.24, "η": 0.36}, "C_Q_MHz": {"r²SCAN": 4.99, "LAK": 4.76, "HSE06": 5.13}, "η": {"r²SCAN": 0.63, "LAK": 0.65, "HSE06": 0.63}}, {"nucleus": "⁶⁷Zn of atom 70", "is": "the nearest metal to an H on metal", "neighbours": "O at 1.87, 2.00 and 2.12 Å; H at 1.64 Å; nearest metal Ga at 2.95 Å", "from_the_defect_Å": 1.64, "in_the_perfect_film": "O at 1.89, 2.01, 2.06 and 2.22 Å; nearest metal Zn at 2.94 Å", "moved_from_there_Å": 0.89, "in_the_perfect_film_in_r²SCAN": {"C_Q_MHz": 42.6, "η": 0.48}, "C_Q_MHz": {"r²SCAN": 25.3, "LAK": 25.6, "HSE06": 26.0}, "η": {"r²SCAN": 0.67, "LAK": 0.66, "HSE06": 0.7}}], "other_atoms_within_4_Å": {"columns": "the atom (and its neighbours), its distance from the defect in Å, C_Q in MHz in the perfect film in r²SCAN, the same here in r²SCAN, LAK and HSE06, and η here in r²SCAN", "rows": ["In 10 (5 O and 1 H, was 5 O) 2.06 222 125 123 131 0.96", "Ga 42 (4 O) 2.35 15.4 18.0 18.2 18.6 0.79", "O 167 (InGaZn) 2.58 5.55 6.26 5.92 6.45 0.63", "O 93 (InGaZn) 2.79 4.74 3.81 3.58 3.96 0.53", "O 99 (In2GaZn) 2.82 2.45 2.55 2.32 2.69 0.84", "O 127 (InGa2Zn) 2.88 2.90 -3.14 -3.00 -3.25 0.42", "Ga 29 (5 O) 2.93 24.7 18.4 18.9 19.3 0.61", "O 156 (InGa2) 2.93 4.62 4.62 4.35 4.73 0.66", "Ga 35 (4 O) 3.00 -20.6 -21.3 -21.3 -22.2 0.55", "O 119 (Ga3) 3.04 3.61 4.86 4.64 5.00 0.58", "O 111 (GaZn2, was GaZn3) 3.06 -3.27 5.35 4.99 5.56 0.49", "O 166 (InZn3) 3.12 1.78 2.46 2.30 2.55 0.61", "O 133 (In2Zn) 3.24 4.83 4.56 4.34 4.70 0.38", "Zn 52 (4 O) 3.58 20.9 19.2 19.5 19.4 0.62", "Zn 48 (4 O) 3.76 19.5 15.8 16.0 15.9 0.76", "In 1 (6 O) 3.86 -264 -291 -290 -309 0.63", "Ga 46 (4 O, was 5 O) 3.88 -15.4 19.1 19.0 19.7 0.11", "In 6 (5 O) 3.97 367 344 341 362 0.84", "O 129 (InGaZn2) 3.98 -1.60 1.85 1.74 1.96 0.66"]}, "run_times": ["r²SCAN ground state, with core levels and field gradients, in VASP, 2 runs (168 to 169 atoms): 610 to 658 s each on 16 vCPUs (Intel Xeon).", "LAK ground state, with core levels and field gradients, in VASP (169 atoms): 513 s on 16 vCPUs (AMD EPYC).", "HSE06 ground state, with core levels and field gradients, in VASP (169 atoms): 4,185 s on 16 vCPUs (AMD EPYC)."]}